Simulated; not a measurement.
{"material": "amorphous Al₆₅La₂₅Sr₁₀ oxide", "nominal_atomic_percent": {"Al": 26.53, "La": 10.2, "O": 59.18, "Sr": 4.08}, "how_its_cells_were_made": "The learned potential PET-MAD-S 1.6 cooled 6 melts of about 98 atoms (starting temperature 3500 to 4100 K) at 78 to 89 K/ps, with its pressure corrected to DFT's, to 45% of their starting temperature, and then to 300 K in a few ps. VASP, in r²SCAN+rVV10 without spin, then relaxed each glass's atoms and volume at 0 K. Springs kept the hot anions from pairing. So fast a quench leaves more disorder than a real glass has, and the composition may really crystallise or unmix.", "cell": "Number 3 of 6. One cell's values scatter about the glass's.", "atoms_in_the_cell": {"Al": 26, "La": 10, "O": 58, "Sr": 4}, "structure": {"method": "A learned potential's quench, last relaxed in r²SCAN+rVV10 by our DFT code.", "cubic_cell_side_angstrom": 11.06, "positions_angstrom": {"Al": [[0.31, 2.9, 4.68], [9.54, 2.65, 10.72], [4.92, 7.68, 7.34], [1.41, 7.05, 11.03], [0.18, 2.82, 7.84], [6.91, 9.51, 9.26], [2.53, 7.08, 5.4], [6.68, 2.47, 1.95], [2.03, 7.44, 8.2], [8.07, 0.16, 0.53], [5.61, 10.95, 7.1], [4.6, 6.18, 3.99], [9.58, 0.54, 9.0], [6.54, 5.1, 6.37], [3.92, 5.6, 9.6], [9.93, 2.0, 2.05], [1.96, 0.47, 4.32], [4.83, 0.68, 1.19], [4.66, 4.43, 1.09], [8.0, 4.82, 0.95], [8.23, 7.4, 7.43], [10.12, 5.32, 9.51], [2.32, 0.68, 7.39], [7.49, 4.44, 4.07], [0.8, 9.73, 9.56], [10.27, 10.28, 2.82]], "La": [[9.39, 8.13, 10.67], [5.82, 7.82, 0.99], [2.3, 8.92, 2.43], [5.36, 9.39, 4.42], [8.59, 1.13, 5.36], [3.91, 10.04, 9.73], [2.0, 4.76, 2.71], [10.41, 5.47, 6.28], [2.15, 2.46, 10.37], [8.83, 7.52, 3.44]], "O": [[5.57, 8.44, 9.62], [3.73, 3.87, 9.32], [6.64, 0.81, 1.24], [6.27, 0.01, 8.75], [10.19, 2.05, 3.73], [1.5, 0.09, 5.99], [9.2, 6.28, 8.4], [8.3, 5.19, 2.72], [4.75, 5.87, 0.04], [5.73, 9.23, 6.84], [6.64, 6.7, 7.13], [10.3, 10.35, 9.99], [11.0, 2.53, 0.76], [4.07, 0.67, 7.42], [1.59, 8.87, 10.9], [0.87, 10.81, 3.1], [1.94, 2.28, 4.35], [3.56, 10.87, 3.96], [7.56, 9.68, 10.95], [8.26, 8.78, 8.49], [4.13, 1.2, 10.68], [6.13, 5.51, 4.64], [1.5, 8.15, 4.52], [10.19, 8.72, 1.98], [6.37, 3.9, 0.84], [7.87, 6.6, 0.59], [8.44, 1.26, 10.22], [6.99, 8.55, 2.98], [10.91, 6.33, 10.7], [1.85, 2.35, 7.76], [9.01, 4.32, 10.47], [6.3, 0.51, 5.62], [2.35, 6.48, 9.68], [8.52, 2.82, 1.36], [8.17, 4.55, 5.72], [7.07, 2.78, 3.68], [9.41, 0.29, 7.32], [0.25, 4.6, 4.32], [4.49, 4.96, 2.71], [1.85, 6.75, 1.6], [4.87, 2.11, 2.22], [9.39, 0.32, 1.71], [3.04, 5.53, 4.68], [0.56, 8.42, 8.44], [1.64, 6.47, 6.8], [4.29, 7.46, 5.57], [4.31, 6.15, 8.01], [10.51, 2.06, 9.23], [0.14, 4.47, 8.42], [9.18, 7.48, 5.92], [4.36, 7.68, 3.0], [1.81, 11.02, 8.96], [3.0, 3.8, 0.86], [4.38, 10.02, 1.14], [9.41, 10.2, 4.34], [10.58, 2.84, 6.25], [3.33, 8.57, 7.91], [5.61, 3.69, 6.82]], "Sr": [[3.2, 4.3, 6.95], [10.88, 9.38, 6.2], [4.77, 2.19, 4.6], [5.71, 2.49, 9.1]]}}, "density": {"method": "The volume that VASP's r²SCAN+rVV10 gave after the learned potential's quench.", "known_error": "It was 4% from the measured density (root mean square) in 45 oxide glasses and dense films.", "g_per_cm3": 4.14}, "thermal_conductivity": {"method": "Calculated by the harmonic theory of Allen and Feldman, in r²SCAN+rVV10 without spin, by our plane-wave PAW DFT code. That relaxed the cell's atoms again at its volume, to 0.003 eV/Å, and found its force constants by perturbation theory, at 500 eV and Γ. They were interpolated to 4×4×4 wavevectors, with the long-ranged forces of the Born charges. A mode's diffusivity sums its couplings to the others by the heat flux, and we gave that sum's delta function a Gaussian's standard deviation of 1.2 meV, which is four spacings of the lower half of the modes. The modes have Bose–Einstein statistics, and the structure is frozen at every temperature. Anharmonicity, the long free paths of sound waves, any electrons' heat and a film's interfaces are left out.", "known_error": "It usually reads low, and it failed its check on films. For about 55 bulk oxide glasses at room temperature, it gave a median 0.8 of the measured value, and 0.65 to 1.1 for eight in ten. About a quarter of those were measured as diffusivities, which we multiplied by our own heat capacities. For 19 oxide and nitride films the median was 0.8 too, but that range was 0.5 to 1.6, and it predicted the changes between one laboratory's films no better than assuming none. In–Zn and In–Ga–Zn oxides read 0.45 to 0.75, and no oxide of Hf or Zr could be checked. Other temperatures are nearly unchecked, and the cold values can be much lower still, as Si₃N₄'s was at 100 K.", "at_300_k_w_per_m_k": 0.819, "along_x_y_and_z_at_300_k_w_per_m_k": [0.763, 0.803, 0.892], "by_temperature_w_per_m_k": {"100 K": 0.379, "150 K": 0.543, "200 K": 0.665, "250 K": 0.754, "300 K": 0.819, "400 K": 0.903, "500 K": 0.951, "600 K": 0.98}}, "dielectric_response": {"method": "Perturbation theory in r²SCAN+rVV10 by our DFT code, on a shifted 2×2×2 mesh, with the ions' part from the harmonic modes at Γ. One soft mode can dominate that part in a cell.", "known_error": "These weren't themselves checked against measurements. In 356 oxide cells both constants were a median 2% above those of a method in VASP, whose static constant erred by about 25% against measured oxides. That one was 1.6 to 1.8 times too high for five of nine films with much La or Zr, and only 0.4 to 0.6 of the four highest measured constants, those of Nb₂O₅, SrTa₂O₆, LaLuO₃ and a bismuth borate.", "electronic_dielectric_constant": 3.13, "static_dielectric_constant": 11.9, "mean_born_charges_e": {"Al": 2.63, "La": 3.88, "O": -2.02, "Sr": 2.47}}, "run_times": ["r²SCAN+rVV10 relaxation, perturbation theory with a field and Allen–Feldman sums in our DFT code (98 atoms): 414 s on 16 vCPUs (AMD EPYC)."]}